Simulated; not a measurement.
{"formula": "C10H14Cl4CoN4", "space_group": "C2/c", "property": "orbital make-up of the electronic states", "method": {"name": "r²SCAN+rVV10, with Löwdin's projections of the states", "program": "our DFT code", "known_error": "In our tests on 61 crystals, our DFT code and VASP agreed within 0.05 eV on a centre and 1 point on a share nine times in ten, but another choice of orbitals often changes a share by 10 to 60% of itself, and typically moves a centre by 0.1 eV, or by 0.3 for an early metal's d and 0.7 for a metal's p."}, "notes": ["Our DFT code projects the states on free atoms' orbitals, made orthogonal by Löwdin's method, and our own script averages over energy, so counts and shares are approximate.", "A shell's centre is the mean energy of the middle 80% of its filled states, over all its element's atoms, and its marks are the means around their 10% and 90% points. Its count includes its share of the bonds, so a formally empty shell has one too.", "What a shell has below the lowest energy that is counted, as in the 2s bands of N, O and F, is left out, so its count can be short.", "Energies are from the valence-band top, and states are counted down to −12 eV. A shell may have gaps between its marks, so its centre is a mean and needn't be a level. Weight in a distant band can pull a mark far out, and the centre too.", "The shares of the highest filled and the lowest empty state are means over any states that are degenerate with them. Those within 0.3 eV can differ, since a flatter band nearby can outweigh that state.", "The rest of the states lies in shells that aren't named, such as most elements' outer s, or in no orbital, as between the atoms. Most metals' empty p shells aren't projected on, so their neighbours' counts and shares take in part of that weight.", "The remaining notes are on the crystal's structure and ground state.", "Without a U, the gap in r²SCAN+rVV10 of a compound with moments on an open d shell can be several times too narrow.", "r²SCAN+rVV10 can choose the wrong magnetic order, or give one to a crystal that really has none."], "caution": "The crystal's structure or ground state is in some doubt; see the notes after the results.", "structure": {"cell": {"a": 7.995, "b": 14.2, "c": 13.261, "beta": 96.27}, "sites": [["Co", "4e", 0, 0.0417, 0.25], ["C", "8f", 0.0097, 0.2735, 0.4748], ["C", "8f", 0.0127, 0.3301, 0.3913], ["C", "8f", 0.0786, 0.4149, 0.1174], ["C", "8f", 0.085, 0.3009, 0.9465], ["C", "8f", 0.1673, 0.4404, 0.0395], ["N", "8f", 0.0991, 0.2487, 0.8647], ["N", "8f", 0.1679, 0.3844, 0.9568], ["H", "8f", 0.0372, 0.1862, 0.8572], ["H", "8f", 0.0787, 0.2077, 0.482], ["H", "8f", 0.0871, 0.3081, 0.332], ["H", "8f", 0.0808, 0.4606, 0.1827], ["H", "8f", 0.1612, 0.2736, 0.8073], ["H", "8f", 0.2338, 0.408, 0.9], ["H", "8f", 0.2402, 0.5044, 0.0379], ["Cl", "8f", 0.1031, 0.0504, 0.6323], ["Cl", "8f", 0.2227, 0.1331, 0.304]], "relaxed_in": "r²SCAN+rVV10", "starting_structure": "a measured one from the Crystallography Open Database"}, "values": {"filled_shells": {"Co 3d": {"electrons_per_atom": 7.3, "centre_eV": -2.08, "lower_mark_eV": -4.3, "upper_mark_eV": 0.0}, "C 2p": {"electrons_per_atom": 2.5, "centre_eV": -5.57, "lower_mark_eV": -8.7, "upper_mark_eV": -2.1}, "N 2p": {"electrons_per_atom": 3.4, "centre_eV": -6.4, "lower_mark_eV": -9.9, "upper_mark_eV": -1.6}, "H 1s": {"electrons_per_atom": 0.5, "centre_eV": -6.99, "lower_mark_eV": -9.7, "upper_mark_eV": -4.5}, "Cl 3p": {"electrons_per_atom": 5.6, "centre_eV": -2.61, "lower_mark_eV": -4.1, "upper_mark_eV": -1.3}}, "shares_within_0.3_eV_of_the_valence_band_top_percent": {"Co 3d": 79, "Cl 3p": 19, "the rest": 1}, "shares_within_0.3_eV_of_the_conduction_band_bottom_percent": {"Co 3d": 76, "Cl 3p": 12, "C 2p": 6, "N 2p": 1, "the rest": 5}, "shares_of_the_highest_filled_state_percent": {"Co 3d": 80, "Cl 3p": 18, "the rest": 1}, "shares_of_the_lowest_empty_state_percent": {"Co 3d": 71, "C 2p": 12, "Cl 3p": 9, "N 2p": 3, "the rest": 5}, "other_spins_edge_below_the_valence_band_top_eV": 0.71, "other_spins_edge_above_the_conduction_band_bottom_eV": 0.3, "top_and_bottom_have_opposite_spins": false}, "ground_state": {"method": "r²SCAN+rVV10", "program": "our DFT code", "energy_above_hull_meV_per_atom": 164, "magnetic_order": "ferromagnetic", "kind_of_order_is_decided_in_this_method": false}, "notes_on_the_results": {"notes": ["The remaining notes are on the crystal's structure and ground state.", "The magnetic order is undecided, since the lowest states are too close to rank with confidence."]}, "run_times": {"this_property": ["Our DFT code, r²SCAN+rVV10 single point with density of states (66 atoms, 48 k-points, 320-point k-mesh for the density of states, spin-polarised): 7.7 min on 16 vCPUs (Intel Xeon)."]}}